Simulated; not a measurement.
{"formula": "CrPd6In", "space_group": "P4/mmm", "property": "relaxed structure and formation energy", "method": {"name": "r²SCAN", "program": "dft", "known_error": "On magnetic metals in our tests, it missed measured formation enthalpies by 0.08 eV per atom and volumes by 2% on average. Its competing phases and elements may have used any of our builds. Put on one zero, their energies agreed within 0.13 meV per atom in nine of ten, but about one magnetic run in fifty ended in another state."}, "notes": ["A learned potential took the relaxation's first steps, and DFT finished it. No distortion of lower symmetry was looked for, except any that an order of spins or orbitals brings, so the crystal may be unstable against one.", "The hull is built from a list of measured and predicted phases of these elements, in the same method. Most of those were relaxed by a learned potential and then loosely by DFT, which in a few left the potential's cell as it was.", "In our tests the cohesive energies of 22 transition metals missed by 0.4 eV per atom on average, and a compound carries its elements' errors in proportion.", "The states at the Fermi level are averaged over about 0.1 eV.", "A label such as Pd1 counts that element's sites, in the structure's order.", "Our list of phases has no other structure of this formula, so none was compared.", "r²SCAN puts the magnetic metals Cr, Fe and Co too low in energy beside many of their compounds, so one that has been made can seem unstable, most of all where that element is among its competing phases. In our tests, the formation energies of CoSb, Co₂P, Zr₂Co, HfCo₂, FeGe, FeSi and Cr₃Si lay about 0.1 to 0.2 eV per atom above measured ones, but those of Pt's alloys with Cr or Fe (CrPt₃, FePt, FePt₃ and Fe₃Pt) lay about as far below.", "r²SCAN can give a metal moments that are too large, or that the real one lacks, and can choose the wrong order."], "values": {"formation_energy_eV_per_atom": -0.314, "energy_above_hull_meV_per_atom": 18, "cohesive_energy_eV_per_atom": 4.12, "band_gap_eV": 0.0, "states_at_fermi_level_per_eV_per_atom": 0.9, "unenhanced_sommerfeld_coefficient_mJ_per_K2_per_mol_of_atoms": 2.11, "density_g_per_cm3": 10.88, "volume_Å3_per_atom": 15.36, "magnetic_order": "antiferromagnetic", "kind_of_order_is_decided_in_this_method": true, "net_moment_μB_per_formula_unit": 0.0, "dimensions_of_bonding": 3, "is_polar": false, "nearest_neighbours_Å": {"Cr–Pd": 2.75, "Pd–Pd": 2.75, "Pd–In": 2.79}, "neighbours": {"Cr": "12 Pd (8 at 2.75 and 4 at 2.79 Å) [cuboctahedron]", "Pd1": "8 Pd at 2.75 Å and 4 Cr at 2.79 Å [cuboctahedron]", "Pd2": "4 In at 2.79 Å and 8 Pd at 2.83 Å [cuboctahedron]", "Pd3": "2 Cr at 2.75 Å, 8 Pd (2 at 2.75, 4 at 2.79 and 2 at 2.83 Å) and 2 In at 2.83 Å [cuboctahedron]", "In": "12 Pd (4 at 2.79 and 8 at 2.83 Å) [cuboctahedron]"}, "shortest_distances_of_other_pairs_Å": {"Cr–Cr": 3.95, "In–In": 3.95, "Cr–In": 3.95}, "lowest_mixture_of_other_formulas": [{"formula": "CrPd3", "space_group": "Pm-3m", "share_of_atoms": 0.5, "formation_energy_eV_per_atom": -0.161, "structure_is_from": "the Materials Project"}, {"formula": "Pd3In", "space_group": "I4/mmm", "share_of_atoms": 0.5, "formation_energy_eV_per_atom": -0.503, "structure_is_from": "the Materials Project"}], "energy_above_that_mixture_meV_per_atom": 18}, "structure": {"cell": {"a": 3.946, "c": 7.893}, "sites": [["Cr", "1a", 0, 0, 0], ["Pd", "1c", 0.5, 0.5, 0], ["Pd", "1d", 0.5, 0.5, 0.5], ["Pd", "4i", 0, 0.5, 0.2424], ["In", "1b", 0, 0, 0.5]], "relaxed_in": "r²SCAN", "before_relaxation": {"source": "a calculated one from the Alexandria database", "space_group": "P4/mmm", "cell": {"a": 3.967, "c": 7.962}, "sites": [["Cr", "1a", 0, 0, 0], ["Pd", "1c", 0.5, 0.5, 0], ["Pd", "1d", 0.5, 0.5, 0.5], ["Pd", "4i", 0, 0.5, 0.2397], ["In", "1b", 0, 0, 0.5]]}}, "notes_on_the_results": {"notes": ["The formation energy is relative to antiferromagnetic bcc Cr, fcc Pd (ferromagnetic in r²SCAN, unlike the real metal; the moments lower that metal by about 10 meV per Pd atom) and tetragonal In."]}, "run_times": {"relaxation_and_ground_state": ["The learned potential PET-OMat, first guess at the structure, which DFT may not use (8 atoms): 12 s on 4 vCPUs (AMD EPYC).", "r²SCAN single point, 9 runs (spin-polarised): from 10 s (8 atoms, 64 k-points) to 28 s (8 atoms, 810 k-points) on 4 vCPUs (AMD EPYC), summing to 2.7 min.", "r²SCAN single point, 3 runs (16 atoms, spin-polarised): from 11 s (150 k-points, light settings) to 18 s (392 k-points) on 16 vCPUs (AMD EPYC), summing to 43 s.", "r²SCAN relaxation, 3 runs (spin-polarised): from 12 s (8 atoms, 294 k-points, 5 steps) to 23 s (8 atoms, 810 k-points, 4 steps) on 16 vCPUs (AMD EPYC), summing to 49 s.", "r²SCAN single point with band energies (16 atoms, 392 k-points, bands at 99 k-points, spin-polarised): 30 s on 16 vCPUs (AMD EPYC).", "Together these used 44 vCPU-minutes."]}}